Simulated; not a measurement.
{"series": "interstitial O in a stack of Si₂N₂O on Si(001), by its depth at interface 2, Si(001) under Si₂N₂O", "what_changes": "its depth, and with it the local bonds and strain, and the potential of any built-in field, which in a glass is an accident of this small cell", "about": "These values are gathered from the members' own records, and the series may have further members that aren't given here. A pair of members is compared in the methods that have both. The methods disagree on it if two put it in opposite orders, each by more than any stated margin, and it's otherwise too close to tell if one is within that margin. Signs are counted likewise. A percentage is null where the mean size is within the margin. Agreement between methods doesn't show that they're right.", "quantities": [{"quantity": "the formation energy of charge 0, in eV, with atoms exchanged with their elements", "methods_and_checks": ["Plane-wave PAW DFT, with waves that fade out about a cutoff of 510 eV and end at 561, the one k-point (¼, ¼, ¼) and 0.01 eV of Gaussian smearing. The meta-GGA r²SCAN and the screened hybrid HSE06 each relaxed all the atoms, at a fixed lattice. Each cell is a periodic stack of 200 to 350 atoms or so, and a charge's images are corrected for in a model of layered dielectrics. Each charge has the lowest form that a search found near that site with the charge kept at the defect. Where a level lies outside the stack's gap, one of its charges is only metastable, and may lie several eV over a form that gives its carrier to the bands. A layer's band edges are calculated apart, in the same functional on a k-mesh, and lined up by the potential at its inner atoms. They are the bulk material's, and lack a thin layer's confinement, though a monolayer's are those of the lone sheet. A crystal's have r²SCAN's shift from spin–orbit coupling, which nothing else has, and a glass's lie in the tails of its bands. Against 10 measured levels of dangling bonds at Si and SiC under SiO₂, HSE06 was 0.58 eV off on average (28% of the gap). That failed our check, as it did no better between like cases than predicting no change. On Si its +1/0 levels were on average 0.31 eV too low (28%), and its 0/−1 levels 0.13 eV too high (12%). On SiC those of a C adatom over a second-layer C, which may not be the measured centre, were 2.01 eV too high (62%). Against 46 measured levels of main-group defects in bulk crystals, placed in the middle of such stacks' channels, HSE06 gave a value for 43, and was 0.13 eV off on average (7% of the gap). That missed our marks, but beat predicting no change between like cases. Against 24 measured levels of transition metals placed likewise, HSE06 was 0.18 eV off on average (13% of the gap). That passed our check. Against 9 measured levels in insulators, which are less surely assigned, HSE06 gave a value for 7, and was 0.54 eV off on average (8% of the insulator's calculated gap), mostly too low. That missed our marks, but beat predicting no change between like cases. Against 36 measured valence offsets at insulators, HSE06 was 0.73 eV off on average (36% of their size), mostly too low. That missed our marks, but beat predicting no change between like cases. HSE06's isotropic hyperfine couplings were a median of 22% from 9 measured ones. That missed our marks, but beat predicting no change between like cases."], "members": [{"member": "4.4 Å into the amorphous Si₂N₂O from interface 1, Si(001) under Si₂N₂O (started beside N129)", "note": "Its own record counts from the other face of Si, whose edge differs by +0.06 eV in HSE06. In HSE06 these atoms have left their sites in the clean stack, by up to 1.7 Å: in charge 0, N129. The energies and levels of such a charge include that rearrangement. A cell of twice the area moves HSE06's energy of charge −2 by -0.15 eV, so the values aren't converged to better than that.", "HSE06": -1.79, "HISS": -2.03, "r²SCAN": -1.91}, {"member": "2.6 Å into the amorphous Si₂N₂O from interface 2, Si(001) under Si₂N₂O (started beside N132)", "HSE06": -2.84, "HISS": -3.15, "r²SCAN": -2.87}, {"member": "0.3 Å into the Si from interface 2, Si(001) under Si₂N₂O (started beside N135)", "note": "In HSE06's charge −1 the defect's rebonding has left Si19 short of a bond, about 7 Å away and 3.7 Å into the Si from interface 2, Si(001) under Si₂N₂O. In charge −1 an unpaired electron is centred there. A carrier on such an atom counts as staying at the defect, but the place given and the model of the images don't follow it there. In HSE06's charge −1 and −2 the added atom has pushed one of the stack's own over 2 Å away. The place given is the added atom's, and the trap may lie several Å from it.", "r²SCAN": -3.55}, {"member": "0.6 Å into the Si from interface 2, Si(001) under Si₂N₂O (started beside N124)", "note": "In HSE06's charge −2 the defect's rebonding has left Si15 short of a bond, about 6 Å away and 2.3 Å into the Si from interface 2, Si(001) under Si₂N₂O. A carrier on such an atom counts as staying at the defect, but the place given and the model of the images don't follow it there. In HSE06's charge 0, −1 and −2 the added atom has displaced one of the stack's own, which leaves O244 or O240 as the interstitial. ", "HSE06": -3.77, "HISS": -4.15, "r²SCAN": -3.93}, {"member": "1.8 Å into the Si from interface 2, Si(001) under Si₂N₂O (started beside Si6)", "HSE06": -3.65, "HISS": -4.01, "r²SCAN": -3.8}, {"member": "3.8 Å into the Si from interface 2, Si(001) under Si₂N₂O (started beside Si25)", "HSE06": -3.07, "HISS": -3.36, "r²SCAN": -3.24}, {"member": "8.2 Å into the Si from interface 1, Si(001) under Si₂N₂O (started beside Si61)", "HSE06": -2.68, "HISS": -2.96, "r²SCAN": -2.84}]}, {"quantity": "the level 0/−2, in eV over the valence edge of Si", "methods_and_checks": ["Plane-wave PAW DFT, with waves that fade out about a cutoff of 510 eV and end at 561, the one k-point (¼, ¼, ¼) and 0.01 eV of Gaussian smearing. The meta-GGA r²SCAN and the screened hybrid HSE06 each relaxed all the atoms, at a fixed lattice. Each cell is a periodic stack of 200 to 350 atoms or so, and a charge's images are corrected for in a model of layered dielectrics. Each charge has the lowest form that a search found near that site with the charge kept at the defect. Where a level lies outside the stack's gap, one of its charges is only metastable, and may lie several eV over a form that gives its carrier to the bands. A layer's band edges are calculated apart, in the same functional on a k-mesh, and lined up by the potential at its inner atoms. They are the bulk material's, and lack a thin layer's confinement, though a monolayer's are those of the lone sheet. A crystal's have r²SCAN's shift from spin–orbit coupling, which nothing else has, and a glass's lie in the tails of its bands. Against 10 measured levels of dangling bonds at Si and SiC under SiO₂, HSE06 was 0.58 eV off on average (28% of the gap). That failed our check, as it did no better between like cases than predicting no change. On Si its +1/0 levels were on average 0.31 eV too low (28%), and its 0/−1 levels 0.13 eV too high (12%). On SiC those of a C adatom over a second-layer C, which may not be the measured centre, were 2.01 eV too high (62%). Against 46 measured levels of main-group defects in bulk crystals, placed in the middle of such stacks' channels, HSE06 gave a value for 43, and was 0.13 eV off on average (7% of the gap). That missed our marks, but beat predicting no change between like cases. Against 24 measured levels of transition metals placed likewise, HSE06 was 0.18 eV off on average (13% of the gap). That passed our check. Against 9 measured levels in insulators, which are less surely assigned, HSE06 gave a value for 7, and was 0.54 eV off on average (8% of the insulator's calculated gap), mostly too low. That missed our marks, but beat predicting no change between like cases. Against 36 measured valence offsets at insulators, HSE06 was 0.73 eV off on average (36% of their size), mostly too low. That missed our marks, but beat predicting no change between like cases. HSE06's isotropic hyperfine couplings were a median of 22% from 9 measured ones. That missed our marks, but beat predicting no change between like cases."], "members": [{"member": "in charge 0, 4.4 Å into the amorphous Si₂N₂O from interface 1, Si(001) under Si₂N₂O; in charge −2, 4.5 Å into the amorphous Si₂N₂O from interface 1, Si(001) under Si₂N₂O (started beside N129)", "note": "Its own record counts from the other face of Si, whose edge differs by +0.06 eV in HSE06. In HSE06 these atoms have left their sites in the clean stack, by up to 1.7 Å: in charge 0, N129. The energies and levels of such a charge include that rearrangement. A cell of twice the area moves HSE06's energy of charge −2 by -0.15 eV, so the values aren't converged to better than that.", "HSE06": 1.57, "HISS": 1.84, "TASK": 1.11}, {"member": "in charge 0, 2.6 Å into the amorphous Si₂N₂O from interface 2, Si(001) under Si₂N₂O; in charge −2, 2.9 Å into the amorphous Si₂N₂O from interface 2, Si(001) under Si₂N₂O (started beside N132)", "HSE06": 1.81, "HISS": 2.13, "TASK": 1.55, "r²SCAN": 1.44}, {"member": "in charge 0, 0.6 Å into the Si from interface 2, Si(001) under Si₂N₂O; in charge −2, 0.9 Å into the amorphous Si₂N₂O from interface 2, Si(001) under Si₂N₂O (started beside N124)", "note": "In HSE06's charge −2 the defect's rebonding has left Si15 short of a bond, about 6 Å away and 2.3 Å into the Si from interface 2, Si(001) under Si₂N₂O. A carrier on such an atom counts as staying at the defect, but the place given and the model of the images don't follow it there. In HSE06's charge 0, −1 and −2 the added atom has displaced one of the stack's own, which leaves O244 or O240 as the interstitial. ", "HSE06": 2.02, "HISS": 2.37, "TASK": 1.93, "r²SCAN": 1.7}, {"member": "in charge 0, 0.3 Å into the Si from interface 2, Si(001) under Si₂N₂O; in charge −2, 0.2 Å into the amorphous Si₂N₂O from interface 2, Si(001) under Si₂N₂O (started beside N135)", "note": "In HSE06's charge −1 the defect's rebonding has left Si19 short of a bond, about 7 Å away and 3.7 Å into the Si from interface 2, Si(001) under Si₂N₂O. In charge −1 an unpaired electron is centred there. A carrier on such an atom counts as staying at the defect, but the place given and the model of the images don't follow it there. In HSE06's charge −1 and −2 the added atom has pushed one of the stack's own over 2 Å away. The place given is the added atom's, and the trap may lie several Å from it."}, {"member": "in charge 0, 1.8 Å into the Si from interface 2, Si(001) under Si₂N₂O; in charge −2, 1.4 Å into the Si from interface 2, Si(001) under Si₂N₂O (started beside Si6)", "HSE06": 2.18, "HISS": 2.64, "TASK": 2.03, "r²SCAN": 1.85}]}, {"quantity": "the level 0/−1, in eV over the valence edge of Si", "methods_and_checks": ["Plane-wave PAW DFT, with waves that fade out about a cutoff of 510 eV and end at 561, the one k-point (¼, ¼, ¼) and 0.01 eV of Gaussian smearing. The meta-GGA r²SCAN and the screened hybrid HSE06 each relaxed all the atoms, at a fixed lattice. Each cell is a periodic stack of 200 to 350 atoms or so, and a charge's images are corrected for in a model of layered dielectrics. Each charge has the lowest form that a search found near that site with the charge kept at the defect. Where a level lies outside the stack's gap, one of its charges is only metastable, and may lie several eV over a form that gives its carrier to the bands. A layer's band edges are calculated apart, in the same functional on a k-mesh, and lined up by the potential at its inner atoms. They are the bulk material's, and lack a thin layer's confinement, though a monolayer's are those of the lone sheet. A crystal's have r²SCAN's shift from spin–orbit coupling, which nothing else has, and a glass's lie in the tails of its bands. Against 10 measured levels of dangling bonds at Si and SiC under SiO₂, HSE06 was 0.58 eV off on average (28% of the gap). That failed our check, as it did no better between like cases than predicting no change. On Si its +1/0 levels were on average 0.31 eV too low (28%), and its 0/−1 levels 0.13 eV too high (12%). On SiC those of a C adatom over a second-layer C, which may not be the measured centre, were 2.01 eV too high (62%). Against 46 measured levels of main-group defects in bulk crystals, placed in the middle of such stacks' channels, HSE06 gave a value for 43, and was 0.13 eV off on average (7% of the gap). That missed our marks, but beat predicting no change between like cases. Against 24 measured levels of transition metals placed likewise, HSE06 was 0.18 eV off on average (13% of the gap). That passed our check. Against 9 measured levels in insulators, which are less surely assigned, HSE06 gave a value for 7, and was 0.54 eV off on average (8% of the insulator's calculated gap), mostly too low. That missed our marks, but beat predicting no change between like cases. Against 36 measured valence offsets at insulators, HSE06 was 0.73 eV off on average (36% of their size), mostly too low. That missed our marks, but beat predicting no change between like cases. HSE06's isotropic hyperfine couplings were a median of 22% from 9 measured ones. That missed our marks, but beat predicting no change between like cases."], "members": [{"member": "in charge 0, 4.4 Å into the amorphous Si₂N₂O from interface 1, Si(001) under Si₂N₂O; in charge −1, 4.6 Å into the amorphous Si₂N₂O from interface 1, Si(001) under Si₂N₂O (started beside N129)", "note": "In HSE06 these two charges are never the lowest together. Its own record counts from the other face of Si, whose edge differs by +0.06 eV in HSE06. In HSE06 these atoms have left their sites in the clean stack, by up to 1.7 Å: in charge 0, N129. The energies and levels of such a charge include that rearrangement. A cell of twice the area moves HSE06's energy of charge −2 by -0.15 eV, so the values aren't converged to better than that.", "HSE06": 2.74, "HISS": 3.01, "TASK": 2.19}, {"member": "in charge 0, 0.6 Å into the Si from interface 2, Si(001) under Si₂N₂O; in charge −1, 1.0 Å into the amorphous Si₂N₂O from interface 2, Si(001) under Si₂N₂O (started beside N124)", "note": "In HSE06 these two charges are never the lowest together. In HSE06's charge −2 the defect's rebonding has left Si15 short of a bond, about 6 Å away and 2.3 Å into the Si from interface 2, Si(001) under Si₂N₂O. A carrier on such an atom counts as staying at the defect, but the place given and the model of the images don't follow it there. In HSE06's charge 0, −1 and −2 the added atom has displaced one of the stack's own, which leaves O244 or O240 as the interstitial. ", "HSE06": 4.18, "HISS": 4.68, "TASK": 4.09, "r²SCAN": 3.77}, {"member": "in charge 0, 0.3 Å into the Si from interface 2, Si(001) under Si₂N₂O; in charge −1, 0.2 Å into the amorphous Si₂N₂O from interface 2, Si(001) under Si₂N₂O (started beside N135)", "note": "In HSE06 these two charges are never the lowest together. In HSE06's charge −1 the defect's rebonding has left Si19 short of a bond, about 7 Å away and 3.7 Å into the Si from interface 2, Si(001) under Si₂N₂O. In charge −1 an unpaired electron is centred there. A carrier on such an atom counts as staying at the defect, but the place given and the model of the images don't follow it there. In HSE06's charge −1 and −2 the added atom has pushed one of the stack's own over 2 Å away. The place given is the added atom's, and the trap may lie several Å from it."}, {"member": "in charge 0, 1.8 Å into the Si from interface 2, Si(001) under Si₂N₂O; in charge −1, 1.4 Å into the Si from interface 2, Si(001) under Si₂N₂O (started beside Si6)", "note": "In HSE06 these two charges are never the lowest together.", "HISS": 4.37, "TASK": 3.56, "r²SCAN": 3.23}]}, {"quantity": "the formation energy of charge −2, in eV, with atoms exchanged with their elements and the Fermi level at the valence edge of Si", "methods_and_checks": ["Plane-wave PAW DFT, with waves that fade out about a cutoff of 510 eV and end at 561, the one k-point (¼, ¼, ¼) and 0.01 eV of Gaussian smearing. The meta-GGA r²SCAN and the screened hybrid HSE06 each relaxed all the atoms, at a fixed lattice. Each cell is a periodic stack of 200 to 350 atoms or so, and a charge's images are corrected for in a model of layered dielectrics. Each charge has the lowest form that a search found near that site with the charge kept at the defect. Where a level lies outside the stack's gap, one of its charges is only metastable, and may lie several eV over a form that gives its carrier to the bands. A layer's band edges are calculated apart, in the same functional on a k-mesh, and lined up by the potential at its inner atoms. They are the bulk material's, and lack a thin layer's confinement, though a monolayer's are those of the lone sheet. A crystal's have r²SCAN's shift from spin–orbit coupling, which nothing else has, and a glass's lie in the tails of its bands. Against 10 measured levels of dangling bonds at Si and SiC under SiO₂, HSE06 was 0.58 eV off on average (28% of the gap). That failed our check, as it did no better between like cases than predicting no change. On Si its +1/0 levels were on average 0.31 eV too low (28%), and its 0/−1 levels 0.13 eV too high (12%). On SiC those of a C adatom over a second-layer C, which may not be the measured centre, were 2.01 eV too high (62%). Against 46 measured levels of main-group defects in bulk crystals, placed in the middle of such stacks' channels, HSE06 gave a value for 43, and was 0.13 eV off on average (7% of the gap). That missed our marks, but beat predicting no change between like cases. Against 24 measured levels of transition metals placed likewise, HSE06 was 0.18 eV off on average (13% of the gap). That passed our check. Against 9 measured levels in insulators, which are less surely assigned, HSE06 gave a value for 7, and was 0.54 eV off on average (8% of the insulator's calculated gap), mostly too low. That missed our marks, but beat predicting no change between like cases. Against 36 measured valence offsets at insulators, HSE06 was 0.73 eV off on average (36% of their size), mostly too low. That missed our marks, but beat predicting no change between like cases. HSE06's isotropic hyperfine couplings were a median of 22% from 9 measured ones. That missed our marks, but beat predicting no change between like cases."], "members": [{"member": "4.5 Å into the amorphous Si₂N₂O from interface 1, Si(001) under Si₂N₂O (started beside N129)", "note": "Its own record counts from the other face of Si, whose edge differs by +0.06 eV in HSE06. In HSE06 these atoms have left their sites in the clean stack, by up to 1.7 Å: in charge 0, N129. The energies and levels of such a charge include that rearrangement. A cell of twice the area moves HSE06's energy of charge −2 by -0.15 eV, so the values aren't converged to better than that.", "HSE06": 1.37, "HISS": 1.64, "r²SCAN": 0.62}, {"member": "2.9 Å into the amorphous Si₂N₂O from interface 2, Si(001) under Si₂N₂O (started beside N132)", "HSE06": 0.77, "HISS": 1.11, "r²SCAN": 0.01}, {"member": "0.9 Å into the amorphous Si₂N₂O from interface 2, Si(001) under Si₂N₂O (started beside N124)", "note": "In HSE06's charge −2 the defect's rebonding has left Si15 short of a bond, about 6 Å away and 2.3 Å into the Si from interface 2, Si(001) under Si₂N₂O. A carrier on such an atom counts as staying at the defect, but the place given and the model of the images don't follow it there. In HSE06's charge 0, −1 and −2 the added atom has displaced one of the stack's own, which leaves O244 or O240 as the interstitial. ", "HSE06": 0.26, "HISS": 0.59, "r²SCAN": -0.53}, {"member": "0.2 Å into the amorphous Si₂N₂O from interface 2, Si(001) under Si₂N₂O (started beside N135)", "note": "In HSE06's charge −1 the defect's rebonding has left Si19 short of a bond, about 7 Å away and 3.7 Å into the Si from interface 2, Si(001) under Si₂N₂O. In charge −1 an unpaired electron is centred there. A carrier on such an atom counts as staying at the defect, but the place given and the model of the images don't follow it there. In HSE06's charge −1 and −2 the added atom has pushed one of the stack's own over 2 Å away. The place given is the added atom's, and the trap may lie several Å from it.", "HSE06": -0.41, "HISS": -0.04, "r²SCAN": -1.17}, {"member": "1.4 Å into the Si from interface 2, Si(001) under Si₂N₂O (started beside Si6)", "HSE06": 0.72, "HISS": 1.26, "r²SCAN": -0.1}], "agreement": {"margin": 0.05, "all methods": {"on_each_member's_sign": {"agree": 1, "disagree": 2, "too_close_to_tell": 2}, "on_each_pair's_order": {"agree": 9, "disagree": 1}}, "HISS against HSE06": {"on_each_member's_sign": {"agree": 4, "disagree": 0, "too_close_to_tell": 1}, "on_each_pair's_order": {"agree": 9, "disagree": 0, "too_close_to_tell": 1}, "mean_difference": 0.37, "mean_absolute_difference_as_percent_of_the_mean_size": 52.4, "mean_absolute_difference_in_changes_between_members_as_percent_of_their_mean_size": 14.3}, "r²SCAN against HSE06": {"on_each_member's_sign": {"agree": 2, "disagree": 2, "too_close_to_tell": 1}, "on_each_pair's_order": {"agree": 9, "disagree": 0, "too_close_to_tell": 1}, "mean_difference": -0.776, "mean_absolute_difference_as_percent_of_the_mean_size": 109.9, "mean_absolute_difference_in_changes_between_members_as_percent_of_their_mean_size": 4.2}}}, {"quantity": "the level −1/−2, in eV over the valence edge of Si", "methods_and_checks": ["Plane-wave PAW DFT, with waves that fade out about a cutoff of 510 eV and end at 561, the one k-point (¼, ¼, ¼) and 0.01 eV of Gaussian smearing. The meta-GGA r²SCAN and the screened hybrid HSE06 each relaxed all the atoms, at a fixed lattice. Each cell is a periodic stack of 200 to 350 atoms or so, and a charge's images are corrected for in a model of layered dielectrics. Each charge has the lowest form that a search found near that site with the charge kept at the defect. Where a level lies outside the stack's gap, one of its charges is only metastable, and may lie several eV over a form that gives its carrier to the bands. A layer's band edges are calculated apart, in the same functional on a k-mesh, and lined up by the potential at its inner atoms. They are the bulk material's, and lack a thin layer's confinement, though a monolayer's are those of the lone sheet. A crystal's have r²SCAN's shift from spin–orbit coupling, which nothing else has, and a glass's lie in the tails of its bands. Against 10 measured levels of dangling bonds at Si and SiC under SiO₂, HSE06 was 0.58 eV off on average (28% of the gap). That failed our check, as it did no better between like cases than predicting no change. On Si its +1/0 levels were on average 0.31 eV too low (28%), and its 0/−1 levels 0.13 eV too high (12%). On SiC those of a C adatom over a second-layer C, which may not be the measured centre, were 2.01 eV too high (62%). Against 46 measured levels of main-group defects in bulk crystals, placed in the middle of such stacks' channels, HSE06 gave a value for 43, and was 0.13 eV off on average (7% of the gap). That missed our marks, but beat predicting no change between like cases. Against 24 measured levels of transition metals placed likewise, HSE06 was 0.18 eV off on average (13% of the gap). That passed our check. Against 9 measured levels in insulators, which are less surely assigned, HSE06 gave a value for 7, and was 0.54 eV off on average (8% of the insulator's calculated gap), mostly too low. That missed our marks, but beat predicting no change between like cases. Against 36 measured valence offsets at insulators, HSE06 was 0.73 eV off on average (36% of their size), mostly too low. That missed our marks, but beat predicting no change between like cases. HSE06's isotropic hyperfine couplings were a median of 22% from 9 measured ones. That missed our marks, but beat predicting no change between like cases."], "members": [{"member": "in charge −1, 4.6 Å into the amorphous Si₂N₂O from interface 1, Si(001) under Si₂N₂O; in charge −2, 4.5 Å into the amorphous Si₂N₂O from interface 1, Si(001) under Si₂N₂O (started beside N129)", "note": "In HSE06 these two charges are never the lowest together. Its own record counts from the other face of Si, whose edge differs by +0.06 eV in HSE06. In HSE06 these atoms have left their sites in the clean stack, by up to 1.7 Å: in charge 0, N129. The energies and levels of such a charge include that rearrangement. A cell of twice the area moves HSE06's energy of charge −2 by -0.15 eV, so the values aren't converged to better than that.", "HSE06": 0.41, "HISS": 0.67, "TASK": 0.03, "r²SCAN": 0.21}, {"member": "in charge −1, 1.0 Å into the amorphous Si₂N₂O from interface 2, Si(001) under Si₂N₂O; in charge −2, 0.9 Å into the amorphous Si₂N₂O from interface 2, Si(001) under Si₂N₂O (started beside N124)", "note": "In HSE06 these two charges are never the lowest together. In HSE06's charge −2 the defect's rebonding has left Si15 short of a bond, about 6 Å away and 2.3 Å into the Si from interface 2, Si(001) under Si₂N₂O. A carrier on such an atom counts as staying at the defect, but the place given and the model of the images don't follow it there. In HSE06's charge 0, −1 and −2 the added atom has displaced one of the stack's own, which leaves O244 or O240 as the interstitial. ", "HSE06": -0.14, "HISS": 0.06, "TASK": -0.24, "r²SCAN": -0.37}, {"member": "in charge −1, 0.2 Å into the amorphous Si₂N₂O from interface 2, Si(001) under Si₂N₂O; in charge −2, 0.2 Å into the amorphous Si₂N₂O from interface 2, Si(001) under Si₂N₂O (started beside N135)", "note": "In HSE06 these two charges are never the lowest together. In HSE06's charge −1 the defect's rebonding has left Si19 short of a bond, about 7 Å away and 3.7 Å into the Si from interface 2, Si(001) under Si₂N₂O. In charge −1 an unpaired electron is centred there. A carrier on such an atom counts as staying at the defect, but the place given and the model of the images don't follow it there. In HSE06's charge −1 and −2 the added atom has pushed one of the stack's own over 2 Å away. The place given is the added atom's, and the trap may lie several Å from it.", "HSE06": 0.44, "HISS": 0.75, "TASK": 0.22, "r²SCAN": 0.24}, {"member": "in charge −1, 1.4 Å into the Si from interface 2, Si(001) under Si₂N₂O; in charge −2, 1.4 Å into the Si from interface 2, Si(001) under Si₂N₂O (started beside Si6)", "note": "In HSE06 these two charges are never the lowest together.", "HSE06": 0.66, "HISS": 0.9, "TASK": 0.5, "r²SCAN": 0.46}], "agreement": {"margin": 0.05, "HISS against HSE06": {"on_each_member's_sign": {"agree": 3, "disagree": 1}, "on_each_pair's_order": {"agree": 5, "disagree": 0, "too_close_to_tell": 1}, "mean_difference": 0.253, "mean_absolute_difference_as_percent_of_the_mean_size": 61.2, "mean_absolute_difference_in_changes_between_members_as_percent_of_their_mean_size": 14.4}, "TASK against HSE06": {"on_each_member's_sign": {"agree": 3, "disagree": 0, "too_close_to_tell": 1}, "on_each_pair's_order": {"agree": 5, "disagree": 0, "too_close_to_tell": 1}, "mean_difference": -0.215, "mean_absolute_difference_as_percent_of_the_mean_size": 52.1, "mean_absolute_difference_in_changes_between_members_as_percent_of_their_mean_size": 37.0}, "r²SCAN against HSE06": {"on_each_member's_sign": {"agree": 4, "disagree": 0}, "on_each_pair's_order": {"agree": 5, "disagree": 0, "too_close_to_tell": 1}, "mean_difference": -0.207, "mean_absolute_difference_as_percent_of_the_mean_size": 50.3}}}, {"quantity": "the formation energy of charge −1, in eV, with atoms exchanged with their elements and the Fermi level at the valence edge of Si", "methods_and_checks": ["Plane-wave PAW DFT, with waves that fade out about a cutoff of 510 eV and end at 561, the one k-point (¼, ¼, ¼) and 0.01 eV of Gaussian smearing. The meta-GGA r²SCAN and the screened hybrid HSE06 each relaxed all the atoms, at a fixed lattice. Each cell is a periodic stack of 200 to 350 atoms or so, and a charge's images are corrected for in a model of layered dielectrics. Each charge has the lowest form that a search found near that site with the charge kept at the defect. Where a level lies outside the stack's gap, one of its charges is only metastable, and may lie several eV over a form that gives its carrier to the bands. A layer's band edges are calculated apart, in the same functional on a k-mesh, and lined up by the potential at its inner atoms. They are the bulk material's, and lack a thin layer's confinement, though a monolayer's are those of the lone sheet. A crystal's have r²SCAN's shift from spin–orbit coupling, which nothing else has, and a glass's lie in the tails of its bands. Against 10 measured levels of dangling bonds at Si and SiC under SiO₂, HSE06 was 0.58 eV off on average (28% of the gap). That failed our check, as it did no better between like cases than predicting no change. On Si its +1/0 levels were on average 0.31 eV too low (28%), and its 0/−1 levels 0.13 eV too high (12%). On SiC those of a C adatom over a second-layer C, which may not be the measured centre, were 2.01 eV too high (62%). Against 46 measured levels of main-group defects in bulk crystals, placed in the middle of such stacks' channels, HSE06 gave a value for 43, and was 0.13 eV off on average (7% of the gap). That missed our marks, but beat predicting no change between like cases. Against 24 measured levels of transition metals placed likewise, HSE06 was 0.18 eV off on average (13% of the gap). That passed our check. Against 9 measured levels in insulators, which are less surely assigned, HSE06 gave a value for 7, and was 0.54 eV off on average (8% of the insulator's calculated gap), mostly too low. That missed our marks, but beat predicting no change between like cases. Against 36 measured valence offsets at insulators, HSE06 was 0.73 eV off on average (36% of their size), mostly too low. That missed our marks, but beat predicting no change between like cases. HSE06's isotropic hyperfine couplings were a median of 22% from 9 measured ones. That missed our marks, but beat predicting no change between like cases."], "members": [{"member": "4.6 Å into the amorphous Si₂N₂O from interface 1, Si(001) under Si₂N₂O (started beside N129)", "note": "Its own record counts from the other face of Si, whose edge differs by +0.06 eV in HSE06. In HSE06 these atoms have left their sites in the clean stack, by up to 1.7 Å: in charge 0, N129. The energies and levels of such a charge include that rearrangement. A cell of twice the area moves HSE06's energy of charge −2 by -0.15 eV, so the values aren't converged to better than that.", "HSE06": 0.95, "HISS": 0.97, "r²SCAN": 0.41}, {"member": "1.0 Å into the amorphous Si₂N₂O from interface 2, Si(001) under Si₂N₂O (started beside N124)", "note": "In HSE06's charge −2 the defect's rebonding has left Si15 short of a bond, about 6 Å away and 2.3 Å into the Si from interface 2, Si(001) under Si₂N₂O. A carrier on such an atom counts as staying at the defect, but the place given and the model of the images don't follow it there. In HSE06's charge 0, −1 and −2 the added atom has displaced one of the stack's own, which leaves O244 or O240 as the interstitial. ", "HSE06": 0.4, "HISS": 0.53, "r²SCAN": -0.15}, {"member": "0.2 Å into the amorphous Si₂N₂O from interface 2, Si(001) under Si₂N₂O (started beside N135)", "note": "In HSE06's charge −1 the defect's rebonding has left Si19 short of a bond, about 7 Å away and 3.7 Å into the Si from interface 2, Si(001) under Si₂N₂O. In charge −1 an unpaired electron is centred there. A carrier on such an atom counts as staying at the defect, but the place given and the model of the images don't follow it there. In HSE06's charge −1 and −2 the added atom has pushed one of the stack's own over 2 Å away. The place given is the added atom's, and the trap may lie several Å from it.", "HSE06": -0.86, "HISS": -0.79, "r²SCAN": -1.41}, {"member": "1.4 Å into the Si from interface 2, Si(001) under Si₂N₂O (started beside Si6)", "HSE06": 0.06, "HISS": 0.36, "r²SCAN": -0.56}], "agreement": {"margin": 0.05, "all methods": {"on_each_member's_sign": {"agree": 2, "disagree": 2}, "on_each_pair's_order": {"agree": 6, "disagree": 0}}, "HISS against HSE06": {"on_each_member's_sign": {"agree": 4, "disagree": 0}, "on_each_pair's_order": {"agree": 6, "disagree": 0}, "mean_difference": 0.13, "mean_absolute_difference_as_percent_of_the_mean_size": 22.9, "mean_absolute_difference_in_changes_between_members_as_percent_of_their_mean_size": 15.6}, "r²SCAN against HSE06": {"on_each_member's_sign": {"agree": 2, "disagree": 2}, "on_each_pair's_order": {"agree": 6, "disagree": 0}, "mean_difference": -0.565, "mean_absolute_difference_as_percent_of_the_mean_size": 99.6, "mean_absolute_difference_in_changes_between_members_as_percent_of_their_mean_size": 4.2}}}]}